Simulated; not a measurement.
{"formula": "Ba3Y2O6", "space_group": "I4/mmm", "property": "point defect", "of": {"defect": "interstitial H"}, "method": {"name": "HSE06 supercell at one k-point, with the atoms held where r²SCAN left them after a search in PBEsol, and corrected for its size", "program": "VASP 6.6.1, with our DFT code for the band gap and the permittivities, and pydefect 0.10.1 for the correction", "known_error": "Hydrogen's levels were 0.09 eV from measured ones on average in eight semiconductors, though in wide gaps it came out deep where a shallow state is also seen."}, "notes": ["Charges from +1 to −1 were calculated, in a supercell of 55 atoms whose images lie 9.8 Å apart. There, at one mean-value k-point, away from Γ, VASP relaxed ten defect structures with PBEsol, and then, with r²SCAN, the best at each charge that the defect held. A relaxation stops, often at its first step in the second functional, once it is predicted to gain under 4 meV more in the first or 8 meV in the second, and that gain is counted. One that runs out of steps may have up to 50 meV left. The size correction (after Kumagai and Oba) uses a static permittivity of 21 to 59 by axis.", "Only its likeliest places were calculated, so a lower one may have been missed. Only the nearest neighbours are listed, so longer bonds may be left out.", "The remaining notes are on the crystal's structure and ground state.", "The gap in r²SCAN is typically 20 to 30% too narrow, by our tests."], "caution": "Some of these results are doubtful; see the notes after them.", "structure": {"cell": {"a": 4.374, "c": 21.475}, "sites": [["Ba", "2a", 0, 0, 0], ["Ba", "4e", 0, 0, 0.1828], ["Y", "4e", 0, 0, 0.3987], ["O", "4e", 0, 0, 0.3001], ["O", "8g", 0, 0.5, 0.0826]], "relaxed_in": "r²SCAN", "starting_structure": "a calculated one from the Materials Project"}, "values": {"host_band_gap_eV": 3.99, "stable_charges": [1, -1], "transition_levels": [{"charges": "+1/-1", "above_valence_band_eV": 2.47, "below_conduction_band_eV": 1.51}]}, "ground_state": {"method": "r²SCAN", "program": "our DFT code", "energy_above_hull_meV_per_atom": 48, "magnetic_order": "none"}, "notes_on_the_results": {"notes": ["VASP then ran HSE06 on three of the defect's structures and on the perfect cell, with the atoms held. Those are the states that were stable in r²SCAN or might become so, and the hybrid hasn't tested any other charge. The valence-band top is the perfect cell's highest level, moved by r²SCAN's step from its k-point to the true top, and the gap of 4.0 eV is HSE06's by our DFT code.", "As the Fermi level rises through the gap, the defect's charge goes from +1 to −1. (+1/−1) lies 2.47 eV above the valence-band top and 1.51 eV below the conduction-band bottom. It takes more than one electron at once (negative U), and there the charge 0 lies 1.03 eV higher.", "Counting from the valence-band top, the study from r²SCAN's energies, in the same gap, has (+1/−1) at 2.37 eV.", "At a charge of +1, it has 1 O at 1.02 Å. At a charge of −1, it has 2 Y at 2.17 Å.", "HSE06 often makes so wide a gap too narrow, by a few tenths of an eV or, in the widest, by over 2 eV, so levels may lie further from one edge or both than is given, and one just inside the true gap may be missed.", "The remaining notes are on the crystal's structure and ground state.", "Learned potentials relaxed some other structures of this formula and put them higher, and DFT didn't calculate them, so one may still be lower."]}, "run_times": {"this_property": ["Our DFT code, r²SCAN single point (11 atoms, 64 k-points): 3 s on 4 vCPUs (AMD EPYC 9R45).", "Our DFT code, HSE06 single point (11 atoms, 64 k-points): 11 min on 16 vCPUs (AMD EPYC).", "Our DFT code, r²SCAN single point with band energies (11 atoms, 147 k-points, bands at 4 k-points): 9 s on 4 vCPUs (AMD EPYC).", "Our DFT code, r²SCAN DFPT Γ-point phonons, permittivity and Born charges with their ground state (11 atoms, 72 k-points, further k-points of its own for the field's response): 20 s on 16 vCPUs (AMD EPYC).", "pydefect, finite-size charge corrections, 12 runs: 2 to 3 s each on 4 vCPUs (AMD EPYC), summing to 30 s.", "Its runs, timed or not, include those on the perfect crystal, and the semilocal search for the defect's structures."]}}